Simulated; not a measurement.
{"formula": "V4O7F5", "space_group": "P1", "property": "orbital make-up of the electronic states", "method": {"name": "r²SCAN+U (U = 1 eV on V), with Löwdin's projections of the states", "program": "our DFT code", "known_error": "In our tests on eleven compounds of Cr to Ni, VASP's U, which acts on other orbitals than our DFT code's, gave the d states 1 to 9 points more of the valence edge, in one made the lowest empty state another band's, and moved the d states' centre up by up to 0.4 eV and the anion's p down by up to 0.6 in the five where those were compared, while another choice of orbitals often changes a share by 10 to 60% of itself."}, "notes": ["Our DFT code projects the states on free atoms' orbitals, made orthogonal by Löwdin's method, and our own script averages over energy, so counts and shares are approximate.", "A shell's centre is the mean energy of the middle 80% of its filled states, over all its element's atoms, and its marks are the means around their 10% and 90% points. Its count includes its share of the bonds, so a formally empty shell has one too.", "What a shell has below the lowest energy that is counted, as in the 2s bands of N, O and F, is left out, so its count can be short.", "Energies are from the valence-band top, and states are counted down to −12 eV. A shell may have gaps between its marks, so its centre is a mean and needn't be a level. Weight in a distant band can pull a mark far out, and the centre too.", "The U lowers the filled states of the shell that it acts on and raises the empty ones, so these figures depend on its size.", "The shares of the highest filled and the lowest empty state are means over any states that are degenerate with them. Those within 0.3 eV can differ, since a flatter band nearby can outweigh that state.", "The rest of the states lies in shells that aren't named, such as most elements' outer s, or in no orbital, as between the atoms. Most metals' empty p shells aren't projected on, so their neighbours' counts and shares take in part of that weight.", "The remaining notes are on the crystal's structure and ground state.", "r²SCAN+U can choose the wrong magnetic order, or give one to a crystal that really has none.", "A U can give moments to a compound with one d electron that really has none, as it does the metal SrVO₃, and VO₂, whose ions really pair."], "caution": "The crystal's structure or ground state is in some doubt; see the notes after the results.", "structure": {"cell": {"a": 5.066, "b": 5.217, "c": 7.421, "alpha": 88.02, "beta": 89.57, "gamma": 88.63}, "sites": [["V", "1a", 0, 0, 0], ["V", "1a", 0.06, 0.9926, 0.4949], ["V", "1a", 0.4739, 0.5205, 0.9287], ["V", "1a", 0.5554, 0.4859, 0.4284], ["O", "1a", 0.108, 0.0105, 0.7086], ["O", "1a", 0.2279, 0.7099, 0.0043], ["O", "1a", 0.2966, 0.7966, 0.4259], ["O", "1a", 0.4189, 0.5094, 0.717], ["O", "1a", 0.6155, 0.5078, 0.2156], ["O", "1a", 0.7329, 0.2344, 0.4998], ["O", "1a", 0.9286, 0.0111, 0.2105], ["F", "1a", 0.2284, 0.3045, 0.4149], ["F", "1a", 0.3212, 0.2081, 0.0077], ["F", "1a", 0.7167, 0.7982, 0.911], ["F", "1a", 0.797, 0.7319, 0.5123], ["F", "1a", 0.8055, 0.3057, 0.917]], "relaxed_in": "r²SCAN+U (U = 1 eV on V)", "starting_structure": "a calculated one from the Materials Project"}, "values": {"filled_shells": {"V 3d": {"electrons_per_atom": 2.8, "centre_eV": -4.34, "lower_mark_eV": -6.4, "upper_mark_eV": -1.6}, "O 2p": {"electrons_per_atom": 4.6, "centre_eV": -3.38, "lower_mark_eV": -5.6, "upper_mark_eV": -1.6}, "F 2p": {"electrons_per_atom": 5.6, "centre_eV": -5.07, "lower_mark_eV": -6.8, "upper_mark_eV": -3.0}}, "shares_within_0.3_eV_of_the_valence_band_top_percent": {"V 3d": 81, "F 2p": 11, "O 2p": 6, "the rest": 1}, "shares_within_0.3_eV_of_the_conduction_band_bottom_percent": {"V 3d": 80, "O 2p": 14, "F 2p": 3, "the rest": 2}, "shares_of_the_highest_filled_state_percent": {"V 3d": 80, "F 2p": 12, "O 2p": 6, "the rest": 2}, "shares_of_the_lowest_empty_state_percent": {"V 3d": 82, "O 2p": 13, "F 2p": 2, "the rest": 2}}, "ground_state": {"method": "r²SCAN+U", "program": "our DFT code", "energy_above_hull_meV_per_atom": 41, "magnetic_order": "antiferromagnetic"}, "notes_on_the_results": {"notes": ["The remaining notes are on the crystal's structure and ground state.", "Another structure of this formula, one from the Materials Project in space group P1 too but with its atoms arranged differently, lies 30 meV per atom below the crystal.", "The electrons with a U may settle in several states, and this is the lowest that a search found in this cell."]}, "run_times": {"this_property": ["Our DFT code, r²SCAN+U single point with density of states (32 atoms, 4×4×4 k-mesh, 8×8×8 k-mesh for the density of states, spin-polarised): 7.4 min on 16 vCPUs (Intel Xeon)."]}}